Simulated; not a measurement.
{"formula": "LaCe3Pr2N6", "space_group": "C2/m", "property": "electric field gradients and quadrupole couplings", "method": {"name": "r²SCAN", "program": "our DFT code", "known_error": "In our tests on 74 crystals, none a known magnet or with a U, 83 quadrupole couplings lay typically 10% from the measured ones, but small ones can be far off, and in four salts with nearly degenerate d orbitals Fe's Mössbauer splittings were mostly 1.6 to 3 times too large."}, "notes": ["The gradients are for atoms at rest. Vzz is the tensor's principal value of largest size. A coupling is the size of eQVzz/h, for the isotope's tabulated quadrupole moment Q (Stone, IAEA, INDC(NDS)-0833, 2021). A site's number counts its element's sites in the structure's order.", "Spin–orbit coupling is left out, which can move the gradients at and beside Ce. In our tests it moved some heavy elements' by next to nothing, and Bi's in Bi₂Se₃ by over half.", "The gradients are those of the magnetic state, whose order, uneven filling of the orbitals or slight distortion can give a site a gradient or an asymmetry that the structure's symmetry forbids. Where it makes a site's atoms differ, the largest is given. An NQR line leaves out the hyperfine field of that order, which would split it.", "In our tests on five metals of lanthanides with 4f in the core, each relaxed in both codes, our DFT code's and VASP's gradients at atoms other than the lanthanide and Pt differed by up to a quarter, and small ones and their asymmetries by more.", "Any hyperfine field from the 4f moments of Pr is left out.", "The remaining notes are on the crystal's structure and ground state.", "Pr is calculated as trivalent, with its 4f electrons held in the core, so their moment and levels are left out. Its PAW file is pslibrary's, regenerated with an added f projector that was set by agreement with VASP.", "r²SCAN leaves the 4f electron of trivalent Ce at the Fermi level, which can make an insulator a metal. A partly filled 4f shell has several states in r²SCAN, and a calculation can end in one that is up to 0.1 eV per atom above the lowest.", "r²SCAN can give a metal moments that are too large, or that the real one lacks, and can choose the wrong order."], "caution": "Some of these results are doubtful; see the notes after them.", "structure": {"cell": {"a": 15.868, "b": 3.634, "c": 7.284, "beta": 103.43}, "sites": [["La", "2a", 0, 0, 0], ["Ce", "2c", 0, 0, 0.5], ["Ce", "4i", 0.3327, 0, 0.1673], ["Pr", "4i", 0.3328, 0, 0.6655], ["N", "4i", 0.1634, 0, 0.5916], ["N", "4i", 0.1711, 0, 0.0747], ["N", "4i", 0.4964, 0, 0.2618]], "relaxed_in": "r²SCAN", "starting_structure": "a calculated one from the Alexandria database"}, "values": {"sites": {"La": {"Vzz_1e21_V_per_m2": -6.07, "asymmetry": 0.29, "isotope": "139La", "quadrupole_coupling_size_MHz": 30.3, "highest_NQR_line_MHz": 6.43}, "Ce1": {"Vzz_1e21_V_per_m2": null}, "Ce2": {"Vzz_1e21_V_per_m2": null}, "Pr": {"Vzz_1e21_V_per_m2": null}, "N1": {"Vzz_1e21_V_per_m2": 0.2, "asymmetry": 0.35, "Vzz_axis": "at 57° to its shortest bond (to Ce)", "isotope": "14N", "quadrupole_coupling_size_MHz": 0.097, "highest_NQR_line_MHz": 0.081}, "N2": {"Vzz_1e21_V_per_m2": -0.49, "asymmetry": 0.35, "Vzz_axis": "along its bonds to Ce and La", "isotope": "14N", "quadrupole_coupling_size_MHz": 0.243, "highest_NQR_line_MHz": 0.204}, "N3": {"Vzz_1e21_V_per_m2": 0.47, "asymmetry": 0.09, "Vzz_axis": "along its bonds to Ce and Pr", "isotope": "14N", "quadrupole_coupling_size_MHz": 0.232, "highest_NQR_line_MHz": 0.179}}}, "ground_state": {"method": "r²SCAN", "program": "our DFT code", "energy_above_hull_meV_per_atom": 0, "magnetic_order_without_the_4f_moments_of_Pr": "antiferromagnetic", "kind_of_order_is_decided_in_this_method": false}, "notes_on_the_results": {"notes": ["In 10²¹ V/m², Vzz comes out as +5.73 (asymmetry 0.44) at Ce1 and +5.23 (asymmetry 0.21) at Ce2. That isn't given as a value, since the f shell may be partly filled, and this calculation can't be relied on for which of its orbitals are filled.", "In 10²¹ V/m², Vzz comes out as −4.98 (asymmetry 0.11) at Pr. That isn't given as a value, since the 4f electrons are frozen as a round shell, which leaves out their own gradient.", "By Löwdin's projections, N1's p orbital along the axis of Vzz holds 1.37 electrons, and the two across it 1.38 each on average; N2's p orbital along the axis of Vzz holds 1.38 electrons, and the two across it 1.37 each on average; N3's p orbital along the axis of Vzz holds 1.36 electrons, and the two across it 1.37 each on average. These counts move charge from anions to cations, so they compare only between sites with like neighbours, and to about 0.03 electron. In our tests an imbalance of under 0.2 electron followed the gradient poorly.", "At La, a coarser mesh of k-points may change the gradient by up to a quarter, or by 0.04 × 10²¹ V/m² where it is small.", "The remaining notes are on the crystal's structure and ground state.", "The magnetic order is undecided, since the lowest states are too close to rank with confidence."]}, "run_times": {"this_property": ["Our DFT code, r²SCAN single point with electric field gradients, 2 runs (24 atoms, spin-polarised): 2.4 min (300 k-points) and 11 min (540 k-points) on 16 vCPUs.", "Our DFT code, r²SCAN single point (24 atoms, 300 k-points, spin-polarised): 5.5 min on 16 vCPUs (Intel Xeon).", "Together these used 5.0 vCPU-hours."]}}